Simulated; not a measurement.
{"formula": "CaCu4Ge2", "space_group": "R-3m", "property": "Bader charges", "method": {"name": "r²SCAN, with Bader's analysis of the density", "program": "our DFT code", "known_error": "In our tests on over 100 crystals, our DFT code's and VASP's mean charges of an element differed by 0.01 e in the median, and by about 0.3 e at most, in perchlorates, where our DFT code's match a calculation with all the electrons."}, "notes": ["Sites are numbered by element in the order of the structure's list, and are given only where an element's atoms differ by 0.05 e or more.", "A Bader charge is not an oxidation state: in a salt it's usually smaller, and in an alloy it also counts how the atoms share the space.", "Our own script averages the atoms' charges, and gives any maximum of the density on a bond between two like atoms of a non-metal or metalloid to those atoms.", "Electrons between the atoms, as in an electride, count as an atom's unless the density has a maximum there."], "structure": {"cell": {"a": 4.076, "c": 23.342}, "sites": [["Ca", "3a", 0, 0, 0], ["Cu", "6c", 0, 0, 0.143], ["Cu", "6c", 0, 0, 0.4441], ["Ge", "6c", 0, 0, 0.2491]], "relaxed_in": "r²SCAN", "starting_structure": "a calculated one from the Alexandria database"}, "values": {"mean_charges_e": {"Ca": 1.4, "Cu": -0.05, "Ge": -0.61}, "charges_of_unlike_sites_e": {"Cu1": 0.02, "Cu2": -0.12}, "mean_basin_volumes_Å3": {"Ca": 14.3, "Cu": 13.0, "Ge": 22.8}}, "ground_state": {"method": "r²SCAN", "program": "our DFT code", "energy_above_hull_meV_per_atom": 52, "magnetic_order": "none"}, "run_times": {"this_property": ["Our DFT code, r²SCAN single point with Bader charges (7 atoms, 864 k-points): 20 s on 4 vCPUs (AMD EPYC)."]}}